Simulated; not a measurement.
{"formula": "Ru4PdAl5", "space_group": "P4/mmm", "property": "Mössbauer parameters", "of": {"nucleus": "99Ru"}, "method": {"name": "r²SCAN", "program": "dft", "known_error": "In our tests its isomer shifts missed 11 measured ones by 0.06 mm/s on average, of a range of 1.9."}, "notes": ["The parameters are for atoms at rest. Velocities are for the γ ray of 89.4 keV. The coupling is eQVzz, for the excited level's tabulated quadrupole moment Q of +231 mb (Stone, IAEA, INDC(NDS)-0833, 2021). A site's number counts its element's sites in the structure's order.", "The isomer shift is against Ru metal, from the density at the nucleus by a straight line that is fitted to the measured shifts of 11 sites. Four of those are complex ions, which we calculated in salts of our own choice. We haven't compared this nucleus's calculated couplings with measured ones."], "caution": "Some of these results are doubtful; see the notes after them.", "structure": {"cell": {"a": 3.003, "c": 14.886}, "sites": [["Ru", "2g", 0, 0, 0.2002], ["Ru", "2g", 0, 0, 0.4006], ["Pd", "1a", 0, 0, 0], ["Al", "1d", 0.5, 0.5, 0.5], ["Al", "2h", 0.5, 0.5, 0.109], ["Al", "2h", 0.5, 0.5, 0.3013]], "relaxed_in": "r²SCAN", "starting_structure": "a calculated one from the Alexandria database"}, "values": {"sites": {"Ru1": {"isomer_shift_mm_per_s": -0.41, "quadrupole_coupling_mm_per_s": 0.27, "Vzz_1e21_V_per_m2": 3.51, "asymmetry": 0, "Vzz_axis": "along c"}, "Ru2": {"isomer_shift_mm_per_s": -0.4, "quadrupole_coupling_mm_per_s": -0.06}}, "mean_isomer_shift_mm_per_s": -0.4}, "ground_state": {"method": "r²SCAN", "program": "dft", "energy_above_hull_meV_per_atom": 24, "magnetic_order": "none"}, "notes_on_the_results": {"notes": ["At Ru2, a coarser mesh of k-points changes the quadrupole coupling by 0.02 mm/s.", "So its gradient, in 10²¹ V/m², isn't given as a value: Vzz = −0.81 along c and η = 0.", "By Löwdin's projections, Ru1's d orbitals hold 7.67 electrons, and dxy + dx²−y² − (dxz + dyz)/2 − dz² is −0.02, with z along the axis of Vzz; Ru2's d orbitals hold 7.60 electrons, and dxy + dx²−y² − (dxz + dyz)/2 − dz² is 0.00, with z along the axis of Vzz. These counts move charge from anions to cations, so they compare only between sites with like neighbours, and to about 0.03 electron. A positive imbalance makes Vzz more positive, but uneven p orbitals, which aren't counted, often outweigh it."]}, "run_times": {"this_property": ["r²SCAN single point with electric field gradients (10 atoms, 2,888 k-points): 11 s on 16 vCPUs (AMD EPYC).", "r²SCAN single point with electric field gradients (10 atoms, 1,350 k-points): 22 s on 4 vCPUs (AMD EPYC).", "r²SCAN single point (10 atoms, 676 k-points): 23 s on 4 vCPUs (AMD EPYC).", "Together these used 5.9 vCPU-minutes."]}}